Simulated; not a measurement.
{"formula": "Y4Ir3Au", "space_group": "P4/mmm", "property": "relaxed structure and formation energy", "method": {"name": "r²SCAN", "program": "our DFT code", "known_error": "On alloys and other crystals with few anions or none in our tests, it missed measured formation enthalpies by 0.05 eV per atom and volumes by 1.5% on average. Its competing phases and elements may have used any of our builds. Put on one zero, their energies agreed within 0.13 meV per atom in nine of ten, but about one magnetic run in fifty ended in another state."}, "notes": ["A learned potential took the relaxation's first steps, and DFT finished it. No distortion of lower symmetry was looked for, except any that an order of spins or orbitals brings, so the crystal may be unstable against one.", "The values with spin–orbit coupling rest on a further run, with no atom moved and the spins started along c. All the others leave it out. In our tests on six compounds, our DFT code and VASP differed by 0.01 eV per atom on average in the coupling's effect on the formation energy.", "The hull is built from a list of measured and predicted phases of these elements, in the same method. Most of those were relaxed by a learned potential and then loosely by DFT, which in a few left the potential's cell as it was.", "In our tests the cohesive energies of 22 transition metals missed by 0.4 eV per atom on average, and a compound carries its elements' errors in proportion.", "The states at the Fermi level are averaged over about 0.1 eV.", "A label such as Ir1 counts that element's sites, in the structure's order.", "The formation energy is relative to hcp Y (ferromagnetic in r²SCAN, unlike the real metal; the moments lower that metal by about 40 meV per Y atom), fcc Ir and fcc Au.", "The magnetic orders were compared without spin–orbit coupling, which is strong on Ir, and can change which is lowest."], "caution": "Some of these results are doubtful; see the notes after them.", "structure": {"cell": {"a": 4.889, "c": 6.916}, "sites": [["Y", "4i", 0, 0.5, 0.2444], ["Ir", "1a", 0, 0, 0], ["Ir", "1b", 0, 0, 0.5], ["Ir", "1c", 0.5, 0.5, 0], ["Au", "1d", 0.5, 0.5, 0.5]], "relaxed_in": "r²SCAN", "before_relaxation": {"source": "a calculated one from the Alexandria database", "space_group": "P4/mmm", "cell": {"a": 4.97, "c": 6.814}, "sites": [["Y", "4i", 0, 0.5, 0.2429], ["Ir", "1a", 0, 0, 0], ["Ir", "1b", 0, 0, 0.5], ["Ir", "1c", 0.5, 0.5, 0], ["Au", "1d", 0.5, 0.5, 0.5]]}}, "values": {"formation_energy_eV_per_atom": -0.869, "energy_above_hull_meV_per_atom": 23, "cohesive_energy_eV_per_atom": 6.03, "band_gap_eV": 0.0, "states_at_fermi_level_per_eV_per_atom": 0.5, "unenhanced_sommerfeld_coefficient_mJ_per_K2_per_mol_of_atoms": 1.17, "density_g_per_cm3": 11.34, "volume_Å3_per_atom": 20.67, "magnetic_order": "ferromagnetic", "kind_of_order_is_decided_in_this_method": false, "net_moment_μB_per_formula_unit": 0.57, "formation_energy_with_spin_orbit_eV_per_atom": -0.855, "band_gap_with_spin_orbit_eV": 0.0, "states_at_fermi_level_with_spin_orbit_per_eV_per_atom": 0.48, "dimensions_of_bonding": 3, "is_polar": false, "nearest_neighbours_Å": {"Y–Ir": 2.97, "Y–Au": 3.02}, "neighbours": {"Y": "6 Ir (4 at 2.97 and 2 at 3.02 Å), 2 Au at 3.02 Å and 6 Y (1 at 3.38, 4 at 3.46 and 1 at 3.54 Å)", "Ir1": "8 Y at 2.97 Å and 6 Ir at 3.46 Å", "Ir2": "8 Y at 3.02 Å, 4 Au at 3.46 Å and 2 Ir at 3.46 Å", "Ir3": "8 Y at 2.97 Å, 4 Ir at 3.46 Å and 2 Au at 3.46 Å", "Au": "8 Y at 3.02 Å and 6 Ir at 3.46 Å"}, "lowest_mixture_of_other_formulas": [{"formula": "Y5Ir4Au", "space_group": "P4/mmm", "share_of_atoms": 0.938, "formation_energy_eV_per_atom": -0.887, "structure_is_from": "Alexandria"}, {"formula": "YAu", "space_group": "Cmcm", "share_of_atoms": 0.062, "formation_energy_eV_per_atom": -0.957, "structure_is_from": "the Materials Project"}], "energy_above_that_mixture_meV_per_atom": 22}, "notes_on_the_results": {"notes": ["The crystal lies 23 meV per atom above another structure of this formula, one built by analogy with a form of Y₄Ag₃Au, in space group P4/mmm too but with its atoms arranged differently. That structure has a formation energy of −0.891 eV per atom and 20.7 Å³ per atom, and is listed with 8 atoms in its primitive cell. On its own mesh of k-points, that structure's gap is zero in r²SCAN.", "The magnetic order is undecided, since the lowest states are too close to rank with confidence. DFT often gives a metal weak moments that the real one lacks, so this one's may not be real."]}, "run_times": {"relaxation_and_ground_state": ["The learned potential PET-MAD, first guess at the structure, which DFT may not use (8 atoms): 13 s on 4 vCPUs (AMD EPYC).", "Our DFT code, r²SCAN single point, 11 runs: from 11 s (8 atoms, 245 k-points, light settings) to 50 s (8 atoms, 245 k-points, spin-polarised, light settings) on 4 vCPUs (Intel Xeon), summing to 5.1 min.", "Our DFT code, r²SCAN single point, 5 runs (16 atoms, spin-polarised): from 10 s (96 k-points, light settings) to 51 s (128 k-points, light settings) on 16 vCPUs, summing to 1.9 min.", "Our DFT code, r²SCAN relaxation, 3 runs (spin-polarised, 4 steps): from 7 s (8 atoms, 256 k-points) to 39 s (16 atoms, 147 k-points) on 16 vCPUs, summing to 55 s.", "Our DFT code, r²SCAN single point with band energies (8 atoms, 490 k-points, bands at 129 k-points, spin-polarised): 24 s on 16 vCPUs (Intel Xeon).", "Our DFT code, r²SCAN single point with density of states (8 atoms, 108 k-points, 864-point k-mesh for the density of states, spin-polarised): 13 s on 16 vCPUs (Intel Xeon).", "Our DFT code, r²SCAN+SOC single point with density of states (8 atoms, 108 k-points, 864-point k-mesh for the density of states): 16 s on 16 vCPUs (AMD EPYC).", "Together these used 81 vCPU-minutes."]}}